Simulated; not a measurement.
{"title": "Oxidant's insertion, on α-cristobalite SiO₂(101) with 4.9 single silanols per nm²: first InEt₃ binds at O–H and loses Et as C₂H₆; and in this step O₃ enters the grafted atom's bond to Et", "sort": "oxidant's insertion", "process": "Steps of this sort occur in a co-reactant's half-cycle of atomic layer deposition. These molecules and this surface are one of many combinations that were calculated for comparison, and need not be a working process.", "equation": "O–InEt₂* + O₃ → O–InEt(OOOEt)*", "notation": "A star marks what is bound to the surface. The atoms before a grafted atom count the surface's hydrogens that its ligands have taken, and it may be bonded to more. Et is ethyl.", "surface": "α-cristobalite SiO₂(101) with 4.9 single silanols per nm², carrying the product of O–H* + InEt₃ → O–InEt₂* + C₂H₆. Its In atom is bonded to one O and one OH of the face's own", "molecules": ["InEt₃, triethylindium", "O₃, ozone"], "series": [{"series": "on α-cristobalite SiO₂(101) with 4.9 single silanols per nm²: first MEt₃ binds at O–H and loses Et as C₂H₆; and in this step O₃ enters the grafted atom's bond to Et", "what_changes": "the central atom M", "here": "In"}, {"series": "on α-cristobalite SiO₂(101) with 4.9 single silanols per nm²: first InL₃ binds at O–H and loses L as HL; and in this step O₃ enters the grafted atom's bond to L", "what_changes": "the ligand L", "here": "Et"}], "method": {"slab": "The slab was cut from the bulk crystal, with two sheets of tetrahedra. Its lowest layers are held at the bulk's places, and their cut bonds are capped with H. Its top was annealed with the learned potential PET-MAD-S 1.6, and r²SCAN+rVV10 then chose among several forms. The cell has r²SCAN+rVV10's own lattice constants. For this record DFT relaxed all but the 40 held atoms of the slab's 126 (InSi₃₂C₄H₂₅O₆₄), in a periodic cell of 12.86 by 12.86 Å at 99° (1.63 nm²) that is 25 Å high.", "dft": "Plane-wave PAW DFT in our DFT code, with a cutoff of 540 eV (around which the plane waves fade out), the Γ point alone, Gaussian smearing of 0.01 eV and a dipole correction. Each gas is one molecule in a box, at the same cutoff. Structures were converged on r²SCAN+rVV10's own forces, to 0.03 eV/Å unless a doubt says otherwise, by our optimiser, in which a learned potential only chooses the next point. Each energy is then a single point with a search for lower electronic states, magnetic ones included. The values in HSE06-D3(BJ), rev-vdW-DF2, RPBE and ωB97M-V are such single points on r²SCAN+rVV10's structures, and not those methods' own minima or saddles. RPBE has no dispersion term, so can put a state that dispersion binds, as it does a large adsorbed molecule, far too high.", "search": "Paths were searched with the potential PET-MAD (PET-MAD-S 1.6, learned from r²SCAN without spin), with D3(BJ) added. From 2 choices of reacting atoms it relaxed 263 poses with the bonds half made, tried to climb from 38 of them to saddles, and drove the bonds from 20 other starts, and found 10 paths, repeats included. A second learned potential made 150 further searches for saddles and relaxed 200 poses of the adsorbed gas. 2 of the lowest paths were then tried in DFT. The record gives one that runs downhill from the gas if there is one, and otherwise the lowest, preferring those without side reactions. Each saddle has a negative curvature in DFT, and was followed down on both sides. A lower path, or another reaction altogether, may exist. Any barrier between the gas and the path's start wasn't searched for in DFT.", "clusters": "A value “on a cluster” is the slab's in ωB97M-V, plus the named method's less ωB97M-V's on C3H13InO5Si, which is cut from each structure around the reacting atoms, with H on its 5 cut bonds. A gas is its own cluster. Those runs are our DFT code's, all-electron and scalar-relativistic, with the functionals in x2c-TZVPPall with added diffuse functions, and with no counterpoise correction. CCSD(T) is on restricted Hartree–Fock orbitals, with a frozen core and frozen natural orbitals, in x2c-TZVPPall, and MP2 adds the step to x2c-QZVPPall with diffuse functions, without extrapolating. Whatever the cluster leaves out, such as most of a molecule's binding by dispersion, stays the hybrid's.", "zero_point_terms": "They are harmonic, from the vibrations of 17 atoms at and around the reacting bonds, with all the others held. Each is for r²SCAN+rVV10's own states, and needn't suit a method whose value is between others."}, "known_errors": ["This sort of step hasn't been checked against measurements. Where 17 of our saddles' energies from the gas were set against experiments, mostly for small molecules on silicon and metals, r²SCAN+rVV10 was off by 0.38 eV on average (70% of their mean size), and too low in 16. On the same structures the error was 0.30 eV (55%) in rev-vdW-DF2, 0.28 eV (51%) in RPBE.", "In 97 random steps of this kind, searched with one potential, a second search with twice the tries found a path more than 0.1 eV lower, or one with no barrier, in 16, where barriers averaged 0.9 eV. Three slower ones hadn't ended, and neither search can find a mechanism that wasn't among its routes.", "On our structures, mostly of non-metals, VASP's single points repeated 133 of r²SCAN+rVV10's barriers to 0.008 eV on average (1% of their mean size), and 159 reaction energies to 0.012 eV (1%). A finer k-mesh moved such values by under 0.01 eV on average (under 1%), and by 0.17 eV at most.", "Energies are electronic ones, extrapolated to no smearing, with no zero-point, thermal or entropy terms and no spin–orbit coupling. They hold for this slab and coverage, and the slab's size wasn't varied for this case."], "doubts": ["Ozone is partly a diradical, which one determinant describes poorly, so its barriers are less sure than the others'.", "Some of these results are doubtful; see the notes after them."], "reacting_bonds": {"site_and_mechanism": "with an end oxygen going to each atom", "bonds_to_form": ["In112–O127", "C114–O129"], "bonds_to_break": ["In112–C114"]}, "outcome": "One saddle was found on the path.", "values": [{"quantity": "barrier", "definition": "The energy of the saddle less that of the adsorbed complex. The path itself starts 0.07 eV above the latter, and no barrier between those two was calculated.", "eV": {"r²SCAN+rVV10": 0.16, "CCSD(T) on a cluster": null, "HSE06-D3(BJ)": 0.28, "rev-vdW-DF2": 0.04, "RPBE": 0.14, "ωB97M-V": 0.27}, "agreement": "The slab's 4 methods with dispersion span 0.24 eV, or 150% of r²SCAN+rVV10's value.", "zero_point_term_to_add_eV": {"r²SCAN+rVV10": 0.0}}, {"quantity": "saddle's energy from the gas", "definition": "The energy of the saddle less that of the reactants apart. It's negative where the saddle lies below the gas's level.", "eV": {"r²SCAN+rVV10": -1.1, "CCSD(T) on a cluster": null, "HSE06-D3(BJ)": -0.66, "rev-vdW-DF2": -0.68, "RPBE": -0.26, "ωB97M-V": -0.71}, "agreement": "The slab's 4 methods with dispersion agree on the sign, and span 0.44 eV, or 40% of r²SCAN+rVV10's value. RPBE, without dispersion, has the same sign as r²SCAN+rVV10.", "zero_point_term_to_add_eV": {"r²SCAN+rVV10": -0.04}}, {"quantity": "reverse barrier", "definition": "The energy of the saddle less that of the path's end.", "eV": {"r²SCAN+rVV10": 2.12, "CCSD(T) on a cluster": null, "HSE06-D3(BJ)": 2.44, "rev-vdW-DF2": 2.14, "RPBE": 1.95, "ωB97M-V": 2.66}, "agreement": "The slab's 4 methods with dispersion span 0.54 eV, or 25% of r²SCAN+rVV10's value.", "zero_point_term_to_add_eV": {"r²SCAN+rVV10": -0.18}}, {"quantity": "adsorption energy, with the surface already a radical", "definition": "The energy of the adsorbed complex less that of the reactants apart. In that state the surface already has unpaired spins, so the gas isn't merely adsorbed. Only places near the reacting sites were searched.", "eV": {"r²SCAN+rVV10": -1.26, "CCSD(T) on a cluster": null, "HSE06-D3(BJ)": -0.94, "rev-vdW-DF2": -0.72, "RPBE": -0.41, "ωB97M-V": -0.97}, "agreement": "The slab's 4 methods with dispersion agree on the sign, and span 0.54 eV, or 43% of r²SCAN+rVV10's value. RPBE, without dispersion, has the same sign as r²SCAN+rVV10.", "zero_point_term_to_add_eV": {"r²SCAN+rVV10": -0.04}}, {"quantity": "reaction energy", "definition": "The energy of the path's end less that of the reactants apart. It's negative where the step releases energy. The product is the minimum in which this path ends, and may not be the lowest.", "eV": {"r²SCAN+rVV10": -3.22, "CCSD(T) on a cluster": null, "HSE06-D3(BJ)": -3.11, "rev-vdW-DF2": -2.82, "RPBE": -2.21, "ωB97M-V": -3.37}, "agreement": "The slab's 4 methods with dispersion agree on the sign, and span 0.55 eV, or 17% of r²SCAN+rVV10's value. RPBE, without dispersion, has the same sign as r²SCAN+rVV10.", "zero_point_term_to_add_eV": {"r²SCAN+rVV10": 0.14}}, {"quantity": "reaction energy to the lowest product found", "definition": "The same equation's energy, to the lowest product of a separate search over sites and conformers, which a learned potential proposed and DFT relaxed. No path to that product was calculated. This case's series take this value. Its route or site, before it relaxed: with an end oxygen going to each atom. In it In112 is bonded to O98, O127, C121, O104 and O129; C114 is bonded to H118, H119, O129 and C113; O127 is bonded to O128 and In112; O129 is bonded to O128, C114 and In112.", "eV": {"r²SCAN+rVV10": -3.42, "HSE06-D3(BJ)": -3.31, "rev-vdW-DF2": -3.01, "RPBE": -2.4, "ωB97M-V": -3.59}, "agreement": "The slab's 4 methods with dispersion agree on the sign, and span 0.58 eV, or 17% of r²SCAN+rVV10's value. RPBE, without dispersion, has the same sign as r²SCAN+rVV10."}], "rate_constants": {"about": "log₁₀ of rates in s⁻¹ over one saddle at one site, by harmonic transition-state theory. Each takes its method's energies, and r²SCAN+rVV10's quantum vibrations of the atoms that the zero-point terms cover, with those under 50 cm⁻¹ raised to that. The spread is that of the methods with dispersion. It isn't the whole error, since tunnelling, other paths, anharmonic motion and the other atoms' entropy are left out. None is given where a barrier is too low for the theory, or from a molecule that the method binds by under 3kT. They haven't been checked against measurements, and aren't rates of growth or etching.", "tables": [{"of": "From the adsorbed complex over the saddle. The molecule can desorb instead, so this doesn't rank gases by how readily they react.", "rates": [{"celsius": 100, "log10_per_second": {"r²SCAN+rVV10": 10.1, "HSE06-D3(BJ)": 8.6, "rev-vdW-DF2": 11.7, "RPBE": 10.4, "ωB97M-V": 8.7}, "spread_in_decades": 3.1}, {"celsius": 200, "log10_per_second": {"r²SCAN+rVV10": 10.6, "HSE06-D3(BJ)": 9.3, "rev-vdW-DF2": 11.8, "RPBE": 10.8, "ωB97M-V": 9.4}, "spread_in_decades": 2.5}, {"celsius": 300, "log10_per_second": {"r²SCAN+rVV10": 10.8, "HSE06-D3(BJ)": 9.8, "rev-vdW-DF2": 11.9, "RPBE": 11.0, "ωB97M-V": 9.9}, "spread_in_decades": 2.1}, {"celsius": 400, "log10_per_second": {"r²SCAN+rVV10": 11.1, "HSE06-D3(BJ)": 10.2, "rev-vdW-DF2": 12.0, "RPBE": 11.2, "ωB97M-V": 10.3}, "spread_in_decades": 1.8}]}, {"of": "Backwards from the path's end over the saddle.", "rates": [{"celsius": 100, "log10_per_second": {"r²SCAN+rVV10": -12.2, "HSE06-D3(BJ)": -16.5, "rev-vdW-DF2": -12.4, "RPBE": -9.8, "ωB97M-V": -19.5}, "spread_in_decades": 7.3}, {"celsius": 200, "log10_per_second": {"r²SCAN+rVV10": -6.4, "HSE06-D3(BJ)": -9.8, "rev-vdW-DF2": -6.6, "RPBE": -4.6, "ωB97M-V": -12.2}, "spread_in_decades": 5.8}, {"celsius": 300, "log10_per_second": {"r²SCAN+rVV10": -2.6, "HSE06-D3(BJ)": -5.5, "rev-vdW-DF2": -2.8, "RPBE": -1.1, "ωB97M-V": -7.4}, "spread_in_decades": 4.8}, {"celsius": 400, "log10_per_second": {"r²SCAN+rVV10": 0.0, "HSE06-D3(BJ)": -2.4, "rev-vdW-DF2": -0.1, "RPBE": 1.3, "ωB97M-V": -4.0}, "spread_in_decades": 4.0}]}]}, "notes": ["CCSD(T) on a cluster gave no energy for the arriving gas, the saddle and the adsorbed complex. A closed shell or a doublet on the cluster can't stand for the slab's spin."], "states": {"about": "All of these are r²SCAN+rVV10's, unless a key names another method. An atom's number is its place in the cell, and a bonded neighbour is any atom within about 1.3 times the sum of the covalent radii, which at a saddle can be a mere contact. Energies count from the surface before the step, with any arriving gas far away. An imaginary wavenumber is from DFT's curvature along a direction that the optimiser's model gave, so its size is a lower limit. Atoms' moments are Hirshfeld's. A slab's gap and edges are those of the whole thin slab at its k-points, surface states and underside included, so they aren't the material's own. Where a molecule has no bound empty level, its LUMO is a state of its box. The dipole is the whole cell's, and is positive where its positive end is on top.", "in_order": [{"state": "the surface before the step", "is": "a minimum", "lengths_Å": {"In112–C114": 2.16}, "bonded_neighbours_Å": {"In112": "O98 2.13, O104 2.44, C114 2.16, C121 2.16", "C114": "H118 1.09, H119 1.09, C113 1.53, In112 2.16"}, "bader_charges_e": {"In112": 1.39, "C114": -0.32}, "gap_eV": {"r²SCAN+rVV10": 4.57, "HSE06-D3(BJ)": 5.3}, "band_edges_from_the_vacuum_eV": {"r²SCAN+rVV10": {"highest_filled": -5.93, "lowest_empty": -1.35}, "HSE06-D3(BJ)": {"highest_filled": -6.45, "lowest_empty": -1.15}}, "dipole_e_Å": 0.2}, {"state": "the arriving gas", "is": "a molecule of O₃", "bonded_neighbours_Å": {"O127": "O128 1.27", "O129": "O128 1.27"}, "bader_charges_e": {"O127": -0.1, "O129": -0.1}, "moments_muB": {"molecule": 0.0, "O127": 0.34, "O129": -0.34}, "homo_lumo_gap_eV": {"r²SCAN+rVV10": 2.37, "HSE06-D3(BJ)": 4.42}}, {"state": "the adsorbed complex", "is": "a minimum off the path, the lowest that was found with the gas whole, which may lie at another site", "energy_eV": -1.26, "lengths_Å": {"O129–In112": 2.31, "O127–In112": 2.34}, "bonded_neighbours_Å": {"In112": "O98 1.99, O129 2.31, O127 2.34, C121 2.15, C114 2.71", "O127": "O128 1.32, In112 2.34", "O129": "O128 1.37, In112 2.31"}, "bader_charges_e": {"In112": 1.64, "O127": -0.36, "O129": -0.51, "sum over the atoms from the gas": -0.76}, "moments_muB": {"cell": 0.0, "C114": -0.6, "O128": 0.41, "O127": 0.34, "O129": 0.21}, "gap_eV": {"r²SCAN+rVV10": 1.36, "HSE06-D3(BJ)": 2.42}, "dipole_e_Å": 0.26, "other_bonds_since_the_reactants": "In112–O129 formed, and O104–In112 parted"}, {"state": "the path's start", "is": "a minimum", "energy_eV": -1.19, "lengths_Å": {"In112–O127": 2.38, "C114–O129": 3.03, "In112–C114": 2.64}, "other_bonds_since_the_reactants": "In112–O129 formed"}, {"state": "the saddle", "is": "a saddle", "energy_eV": -1.1, "lengths_Å": {"In112–O127": 2.25, "C114–O129": 2.54, "In112–C114": 3.02}, "angles_deg": {"C114–In112–O127": 93, "In112–C114–O129": 46}, "imaginary_wavenumber_per_cm": 122, "bonded_neighbours_Å": {"In112": "O98 2.09, O129 2.22, O127 2.25, O104 2.38, C121 2.16", "C114": "H118 1.08, H119 1.09, C113 1.48", "O127": "O128 1.36, In112 2.25", "O129": "O128 1.34, In112 2.22"}, "bader_charges_e": {"In112": 1.66, "C114": -0.07, "O127": -0.47, "O129": -0.4, "sum over the atoms from the gas": -0.79}, "moments_muB": {"cell": 0.0, "C114": 0.56, "O128": -0.34, "O129": -0.23, "O127": -0.2}, "gap_eV": {"r²SCAN+rVV10": 1.44, "HSE06-D3(BJ)": 2.24}, "dipole_e_Å": 0.16}, {"state": "the path's end", "is": "a minimum", "energy_eV": -3.22, "lengths_Å": {"In112–O127": 2.12, "C114–O129": 1.43, "In112–C114": 3.7}, "bonded_neighbours_Å": {"In112": "O98 2.05, O127 2.12, O104 2.39, O129 2.43, C121 2.16", "C114": "H118 1.09, H119 1.09, O129 1.43, C113 1.51", "O127": "O128 1.40, In112 2.12", "O129": "C114 1.43, O128 1.50, In112 2.43"}, "bader_charges_e": {"In112": 1.66, "C114": 0.49, "O127": -0.6, "O129": -0.66, "sum over the atoms from the gas": -1.32}, "gap_eV": {"r²SCAN+rVV10": 3.79, "HSE06-D3(BJ)": 5.28}, "dipole_e_Å": 0.37, "other_bonds_since_the_reactants": "In112–O129 formed"}]}, "structures": {"about": "Positions in Å of the reacting groups and the atoms that hold them, with the vacuum along +z. The slab is periodic in its plane, so two bonded atoms may be printed a cell apart. The minima and saddles are r²SCAN+rVV10's.", "the path's start": "O98 1.37 11.58 13.73; O104 4.67 11.41 14.10; In112 2.63 11.38 15.39; C113 -0.50 10.13 15.89; C114 0.56 10.59 16.83; H118 1.15 9.86 17.37; H119 0.46 11.56 17.30; C121 2.95 13.26 16.41; O127 3.91 9.91 16.75; O128 3.41 8.85 16.15; O129 2.63 9.22 15.09", "the saddle": "O98 1.41 11.53 13.75; O104 4.67 11.52 14.14; In112 2.66 11.31 15.40; C113 -0.74 9.88 15.61; C114 0.24 10.05 16.71; H118 0.57 9.19 17.28; H119 0.38 11.02 17.17; C121 2.73 13.14 16.54; O127 4.07 9.82 16.30; O128 3.26 8.75 16.07; O129 2.19 9.15 15.35", "the path's end": "O98 1.43 11.50 13.72; O104 4.75 11.56 14.18; In112 2.68 11.19 15.31; C113 -0.86 8.93 15.36; C114 0.37 8.38 16.04; H118 0.50 7.31 15.83; H119 0.36 8.54 17.12; C121 2.68 12.84 16.70; O127 3.71 9.34 15.49; O128 2.74 8.49 16.04; O129 1.48 9.07 15.47"}, "notes_on_the_results": {"doubts": ["In the adsorbed complex the surface's own atoms have moments of 1.0 μB in all, where they had almost none. So an electron has already passed, or a bond has opened, and any value that counts from that state isn't from the unreacted gas.", "The program warned of the electronic state or energy of the saddle (changed order)."]}, "run_times": ["search for the lowest product with the learned potential PET-MAD and D3(BJ), 2 runs (129 to 134 atoms): 550 to 831 s each on 16 vCPUs (AMD EPYC, Intel Xeon).", "first guesses at the step's saddles with the learned potential PET-MAD and D3(BJ), 2 runs (129 to 134 atoms): 514 to 718 s each on 16 vCPUs (AMD EPYC).", "relaxations with a learned potential, and not DFT, 3 runs (126 to 129 atoms): 18 to 57 s each on one shared H100.", "checks of the proposed structures with the learned potential PET-MAD and D3(BJ), 3 runs (129 to 134 atoms): 31 to 350 s each on 8 vCPUs (AMD EPYC, Intel Xeon).", "r²SCAN+rVV10 relaxation in our DFT code, with the learned potential PET-MAD choosing the steps, 14 runs (112 to 129 atoms): 32 to 1,881 s each on 16 vCPUs (AMD EPYC, Intel Xeon).", "r²SCAN+rVV10 single point in our DFT code, with a search for lower electronic states, 17 runs (112 to 129 atoms): 43 to 678 s each on 16 vCPUs (AMD EPYC, AMD EPYC 9755, Intel Xeon, Intel Xeon 6975P-C).", "r²SCAN+rVV10 relaxation of a molecule in our DFT code, with the learned potential PET-MAD choosing the steps, 3 runs (3 to 22 atoms): 18 to 57 s each on 8 vCPUs (AMD EPYC).", "r²SCAN+rVV10 single point of a molecule in our DFT code, with a search for lower electronic states, 3 runs (3 to 22 atoms): 31 to 55 s each on 8 vCPUs (AMD EPYC).", "search for the step's paths with the learned potential PET-MAD and D3(BJ) (129 atoms): 10,494 s on 16 vCPUs (AMD EPYC).", "searches for saddles and their ends with a learned potential, and not DFT, 3 runs (129 atoms): 20 to 376 s each on one shared H100.", "turning groups about their bonds, with no energies: 2 s on 4 vCPUs (Intel Xeon).", "r²SCAN+rVV10 search for saddles and their ends in our DFT code, with the learned potential PET-MAD choosing the steps (129 atoms): 3,881 s on 16 vCPUs (AMD EPYC).", "rev-vdW-DF2 single point in our DFT code, with a search for lower electronic states, 2 runs (126 to 129 atoms): 42 to 81 s each on 16 vCPUs (AMD EPYC, Intel Xeon 6975P-C).", "RPBE single point in our DFT code, with a search for lower electronic states, 2 runs (126 to 129 atoms): 26 to 120 s each on 16 vCPUs (AMD EPYC, Intel Xeon).", "HSE06-D3(BJ) single point in our DFT code, with a search for lower electronic states, 2 runs (126 to 129 atoms): 15 to 22 s each on one H100.", "ωB97M-V single point in our DFT code, with a search for lower electronic states, 2 runs (126 to 129 atoms): 29 to 36 s each on one H100.", "rev-vdW-DF2 single point of a molecule in our DFT code, with a search for lower electronic states (3 atoms): 19 s on 8 vCPUs (AMD EPYC).", "RPBE single point of a molecule in our DFT code, with a search for lower electronic states (3 atoms): 10 s on 8 vCPUs (AMD EPYC).", "HSE06-D3(BJ) single point of a molecule in our DFT code, with a search for lower electronic states (3 atoms): 12 s on 8 vCPUs (AMD EPYC).", "ωB97M-V single point of a molecule in our DFT code, with a search for lower electronic states (3 atoms): 31 s on 8 vCPUs (AMD EPYC).", "rev-vdW-DF2 single points on 3 structures in our DFT code, with a search for lower electronic states (129 atoms): 902 s on 16 vCPUs (Intel Xeon).", "RPBE single points on 3 structures in our DFT code, with a search for lower electronic states (129 atoms): 261 s on 16 vCPUs (AMD EPYC).", "HSE06-D3(BJ) single points on 3 structures in our DFT code, with a search for lower electronic states (129 atoms): 59 s on one H100.", "ωB97M-V single points on 3 structures in our DFT code, with a search for lower electronic states (129 atoms): 116 s on one H100.", "r²SCAN+rVV10 force constants by finite differences in our DFT code, 4 runs (126 to 129 atoms): 877 to 6,372 s each on 16 vCPUs (AMD EPYC, Intel Xeon, Intel Xeon 6975P-C).", "r²SCAN+rVV10 force constants by finite differences in our DFT code (3 atoms): 103 s on 8 vCPUs (AMD EPYC).", "single points of a molecule or a capped cluster in HSE06-D3(BJ), ωB97M-V, r²SCAN+rVV10, in a triple-zeta basis, in our DFT code, 2 runs (20 to 23 atoms): 18 to 20 s each on 8 vCPUs (AMD EPYC, Intel Xeon 6975P-C).", "CCSD(T) of a molecule or a capped cluster in a triple-zeta basis, with MP2 in a quadruple-zeta one, in our DFT code (20 atoms): 125 s on 16 vCPUs (Intel Xeon 6975P-C).", "CCSD(T) of a molecule or a capped cluster in a triple-zeta basis, with MP2 in a quadruple-zeta one, in our DFT code (23 atoms): 188 s on 32 vCPUs (Intel Xeon)."]}